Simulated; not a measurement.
{"formula": "GaAlAs2", "space_group": "P-4m2", "property": "a dopant's or impurity's charge states, levels and formation energy", "of": {"defect": "P on Al's site"}, "series": ["Guests on Al's site in GaAlAs2 (P-4m2)", "P on Al's site in different crystals"], "results": {"r²SCAN": {"method": {"name": "r²SCAN supercell at one k-point, searched from several starting structures in PBEsol, corrected for its size, and set against HSE06's band edges, with the energies of the states that are stable or nearly so from a larger supercell of 96 atoms at four k-points", "program": "VASP 6.6.1 for the supercells and the alignment of the band edges, and our DFT code for the host's permittivities, gap in HSE06 and competing phases, with our own scripts for the search, the relaxations and the size correction", "known_error": "As it's run here, against 16 measured levels of s and p elements on a site (12 in Si or Ge), this method was 0.09 eV off on average, or 7% of the gap (34% at worst), where guessing mid-gap is 31% off. That passed our mark. It gave no value for 2 more. The tests of the method as it's run here weren't blind: the calculation, and our rules for which values count, were refined after results on those cases had been seen, though nothing was fitted to them. Formation energies were checked only for 8 interstitial 3d metals in Si, and were 0.43 eV (16%) from measured ones on average, and mostly too low.", "formation_energies": "They are VASP's, all shifted by under 0.01 eV, which is our DFT code's difference from it on single points at a charge of +1, each with its own elements. That is because VASP's PAW files here are lighter."}, "values": {"host_band_gap_in_HSE06_eV": 1.85, "stable_charges": [2, 1, 0, -1], "transition_levels": [{"charges": "+2/+1", "above_valence_band_eV": 0.75, "below_conduction_band_eV": 1.09}, {"charges": "+1/0", "above_valence_band_eV": 1.12, "below_conduction_band_eV": 0.73}, {"charges": "0/-1", "above_valence_band_eV": 1.77, "below_conduction_band_eV": 0.08}], "formation_energy_with_fermi_level_at_valence_band_top_eV": {"+2": 0.38, "+1": 1.13, "0": 2.25, "-1": 4.02, "-2": 6.01, "-3": 8.47}, "formation_energy_with_fermi_level_in_mid_gap_eV": 2.05, "growth_for_these_energies": {"favours_the_defect": "most", "chemical_potentials_from_elements_at_0_K_eV": {"P": -0.24, "Al": -1.25}, "in_equilibrium_with": ["elemental As", "solid AlAs from the Materials Project", "solid AlP from the Materials Project"]}, "unpaired_electrons": {"+2": 0, "+1": 1, "0": 0, "-1": 1}, "capture_of_a_carrier": {"check_of_the_relaxation_energy": {"method": "r²SCAN in VASP, on its own structures, corrected for each cell's size", "in_the_first_supercell_at_one_k_point_eV": 0.22, "in_96_atoms_with_four_k_points_eV": 0.22}, "charge_before": 2, "captures": "electron", "zero_phonon_line_eV": 1.09, "relaxation_energy_eV": 0.22, "mean_phonon_energy_meV": 26, "huang_rhys_factor": 8.6, "classical_barrier_to_nonradiative_capture_eV": 0.87, "emission_peak_if_radiative_eV": 0.87, "emission_width_at_300_K_eV": 0.26}}, "bader_charges": {"method": "Bader's partition of r²SCAN's density in our DFT code, on VASP's structures and spins, in units of e. They are usually much smaller than formal charges.", "by_the_cell's_charge": {"+2": {"guest": -0.11, "atom_that_it_replaces": 2.11, "nearest_neighbours": [{"element": "As", "count": 4, "mean_charge": -0.69, "in_the_perfect_crystal": -1.45}]}, "+1": {"guest": -0.01, "atom_that_it_replaces": 2.11, "nearest_neighbours": [{"element": "As", "count": 4, "mean_charge": -0.81, "in_the_perfect_crystal": -1.45}]}, "0": {"guest": -0.17, "atom_that_it_replaces": 2.11, "nearest_neighbours": [{"element": "As", "count": 3, "mean_charge": -0.79, "in_the_perfect_crystal": -1.45}]}, "−1": {"guest": -0.28, "atom_that_it_replaces": 2.11, "nearest_neighbours": [{"element": "Al", "count": 1, "mean_charge": 2.1, "in_the_perfect_crystal": 2.11}, {"element": "As", "count": 3, "mean_charge": -0.88, "in_the_perfect_crystal": -1.45}]}}}, "second_code": {"method": "Our DFT code repeated the stable states in r²SCAN as single points on VASP's structures and spins, with its own PAW files and its own energies of the elements. It then searched each for a lower electronic state, with the spin free and the atoms held. The structures, the band edges, any change in a larger supercell and any hydrogen-like estimate are taken from the first calculation, so those aren't checked.", "levels_above_valence_band": {"(+2/+1)": {"VASP_eV": 0.75, "dft_eV": 0.77, "difference_as_percent_of_the_gap": 0.7}, "(+1/0)": {"VASP_eV": 1.12, "dft_eV": 1.11, "difference_as_percent_of_the_gap": -0.3}, "(0/−1)": {"VASP_eV": 1.77, "dft_eV": 1.78, "difference_as_percent_of_the_gap": 0.6}}, "formation_energy_from_the_elements_in_mid_gap": {"VASP_eV": 3.06, "dft_eV": 3.06, "difference_as_percent": -0.1}, "search_by_charge": {"+2": "It found no state more than 0.05 eV lower.", "+1": "It found no state more than 0.05 eV lower.", "0": "It found no state more than 0.05 eV lower.", "−1": "It found no state more than 0.05 eV lower."}}, "g0w0": {"method": "Our DFT code ran G₀W₀ from r²SCAN, without spin–orbit coupling, on the host's own cell, with a k-mesh of 4×4×3, and on the defect's closed shells, with the supercell's 48 sites and one k-point. A closed shell's quasiparticle gives the level with the atoms held, and our own code corrects that for the cell's size, taking its charge as a point. VASP's energy of the relaxation that follows is added where an electron leaves, and subtracted where one arrives. A level that takes several electrons at once is the mean of its steps. These levels weren't converged in the cell's size or checked against measurements, and a d or f level can depend strongly on the functional from which G₀W₀ starts.", "host's_gap_eV": 2.04, "levels": {"(+2/+1)": {"r²SCAN's_level_as_percent_of_HSE06's_gap": 41, "G₀W₀'s_level_above_its_valence_band_eV": 0.87, "as_percent_of_its_gap": 43, "steps": [{"from_charge": 2, "to_charge": 1, "G₀W₀'s_level_with_the_atoms_held_eV": 1.07, "r²SCAN's_relaxation_energy_eV": 0.22, "change_in_a_larger_supercell_eV": 0.02}]}, "(+1/0)": {"r²SCAN's_level_as_percent_of_HSE06's_gap": 61, "G₀W₀'s_level_above_its_valence_band_eV": 1.12, "as_percent_of_its_gap": 55, "steps": [{"from_charge": 0, "to_charge": 1, "G₀W₀'s_level_with_the_atoms_held_eV": 0.12, "r²SCAN's_relaxation_energy_eV": 1.0}]}, "(0/−1)": {"r²SCAN's_level_as_percent_of_HSE06's_gap": 96, "G₀W₀'s_level_above_its_valence_band_eV": 1.93, "as_percent_of_its_gap": 94, "steps": [{"from_charge": 0, "to_charge": -1, "G₀W₀'s_level_with_the_atoms_held_eV": 2.26, "r²SCAN's_relaxation_energy_eV": 0.31, "further_fall_to_the_orientation_as_found_eV": 0.06, "note": "That relaxation is to the final state as relaxed again from its copy nearest the initial structure. The further fall is probably an artefact of this supercell and its k-point. It enters the level as a relaxation does, since the larger supercell's change counts from the orientation as found.", "change_in_a_larger_supercell_eV": 0.04}]}}}}, "HSE06": {"method": {"name": "HSE06 supercell at one k-point, with the atoms relaxed from where r²SCAN left them after a search in PBEsol, and corrected for its size, with r²SCAN's changes of energy in a larger supercell of 96 atoms at four k-points", "program": "Our DFT code, after the semilocal runs in VASP 6.6.1, with our own scripts for the search, the relaxations and the size correction", "known_error": "As it's run here, against 18 measured levels of s and p elements on a site (13 in Si or Ge), this method was 0.08 eV off on average, or 9% of the gap (36% at worst), and mostly too high, where guessing mid-gap is 32% off. That passed our mark. The tests of the method as it's run here weren't blind: the calculation, and our rules for which values count, were refined after results on those cases had been seen, though nothing was fitted to them."}, "values": {"host_band_gap_eV": 1.85, "stable_charges": [2, 1, 0], "transition_levels": [{"charges": "+2/+1", "above_valence_band_eV": 0.86, "below_conduction_band_eV": 0.99}, {"charges": "+1/0", "above_valence_band_eV": 1.08, "below_conduction_band_eV": 0.77}], "capture_of_a_carrier": {"check_of_the_relaxation_energy": {"method": "r²SCAN in VASP, on its own structures, corrected for each cell's size", "in_the_first_supercell_at_one_k_point_eV": 0.22, "in_96_atoms_with_four_k_points_eV": 0.22}, "charge_before": 2, "captures": "electron", "zero_phonon_line_eV": 0.99, "relaxation_energy_eV": 0.2, "mean_phonon_energy_meV": 28, "huang_rhys_factor": 7.3, "classical_barrier_to_nonradiative_capture_eV": 0.76, "emission_peak_if_radiative_eV": 0.79, "emission_width_at_300_K_eV": 0.25}}}, "DD-RSH-CAM": {"method": {"name": "DD-RSH-CAM supercell at one k-point, with the atoms relaxed from where r²SCAN left them after a search in PBEsol, and corrected for its size, with r²SCAN's changes of energy in a larger supercell of 96 atoms at four k-points", "program": "Our DFT code, after the semilocal runs in VASP 6.6.1, with our own scripts for the search, the relaxations and the size correction", "known_error": "As it's run here, against 16 measured levels of s and p elements on a site (13 in Si or Ge), this method was 0.10 eV off on average, or 10% of the gap (42% at worst), and mostly too high, where guessing mid-gap is 31% off. That passed our mark. It gave no value for 2 more. The tests of the method as it's run here weren't blind: the calculation, and our rules for which values count, were refined after results on those cases had been seen, though nothing was fitted to them."}, "values": {"host_band_gap_eV": 2.01, "stable_charges": [2, 1, 0, -1], "transition_levels": [{"charges": "+2/+1", "above_valence_band_eV": 0.88, "below_conduction_band_eV": 1.13}, {"charges": "+1/0", "above_valence_band_eV": 1.14, "below_conduction_band_eV": 0.87}, {"charges": "0/-1", "above_valence_band_eV": 1.9, "below_conduction_band_eV": 0.11}], "capture_of_a_carrier": {"check_of_the_relaxation_energy": {"method": "r²SCAN in VASP, on its own structures, corrected for each cell's size", "in_the_first_supercell_at_one_k_point_eV": 0.22, "in_96_atoms_with_four_k_points_eV": 0.22}, "charge_before": 2, "captures": "electron", "zero_phonon_line_eV": 1.13, "relaxation_energy_eV": 0.2, "mean_phonon_energy_meV": 28, "huang_rhys_factor": 7.0, "classical_barrier_to_nonradiative_capture_eV": 1.11, "emission_peak_if_radiative_eV": 0.94, "emission_width_at_300_K_eV": 0.25}}}}, "agreement": "The functionals r²SCAN, HSE06 and DD-RSH-CAM agree that this defect can turn positive (a donor level), but not on whether it can also turn negative (an acceptor level): in r²SCAN and DD-RSH-CAM it is stable at a charge of +2, +1, 0 and −1; in HSE06 at +2, +1 and 0. A level counts here however deep it is, and needn't dope the crystal. Of the levels that can be compared, (+2/+1) differs most: r²SCAN, HSE06 and DD-RSH-CAM put it 41%, 46% and 44% of the way up their gaps, and differ by 5% of the gap. These results aren't independent: the hybrids start from r²SCAN's structures and spins, or from each other's, and try no other charge, and r²SCAN takes HSE06's band edges.", "formation_energy_from_the_elements_in_mid_gap": {"about": "The guest comes from its element at 0 K, and any atom that it replaces returns to its own, so no compound limits their chemical potentials. The Fermi level is in the middle of HSE06's gap, and each method has its own lowest charge there. The elements have r²SCAN's structures and magnetic orders in each method, but for weak moments and moves worth under 0.05 eV, and any change that r²SCAN found in a larger supercell is added in each. Unless it's noted otherwise, the r²SCAN and rev-vdW-DF2 values are VASP's, shifted by our DFT code's difference from it on single points in r²SCAN. The HSE06 value comes from the same code and supercells as its levels, with no dispersion forces. The rev-vdW-DF2 value comes from single points in VASP on r²SCAN's structures and spins, at each charge within 0.5 eV of the lowest in r²SCAN. HSE06's and rev-vdW-DF2's formation energies haven't been checked against measurements.", "r²SCAN": {"program": "VASP, shifted towards our DFT code", "charge": 1, "energy_eV": 3.06}, "HSE06": {"program": "our DFT code", "charge": 1, "energy_eV": 3.08, "by_charge_with_fermi_level_at_valence_band_top_eV": {"+2": 1.3, "+1": 2.16, "0": 3.23}}, "rev-vdW-DF2": {"program": "VASP, shifted towards our DFT code", "charge": 1, "energy_eV": 2.71}, "agreement": {"on_the_sign": "they agree", "spread_eV": 0.37, "spread_as_percent_of_the_mean_size": 13}}, "explaining_quantities": {"about": "These are for the first supercell, and the charges that came out stable, except those whose energy is only an estimate. Each functional relaxes from the last one's structure, and stops once it's predicted to gain under 8 meV more (16 in r²SCAN, after its first step), so distances may be a few hundredths of an Å off its own minimum, or still the last one's. One k-point can split bonds that should be equal, by as much as 6% for a soft centre in a narrow gap, and so a splitting of that size doesn't show a real distortion. A guest's move off its site may be false too. Orbitals are Kohn–Sham ones at the supercell's one k-point, which misses the band edges, and count from that functional's own valence-band top with no correction for the cell's charge, so they aren't transition levels. The nearest atoms needn't all be bonded.", "host_band_edges_on_r²SCAN's_structure_with_the_mean_potentials_aligned": {"r²SCAN": {"valence_band_top_eV": 0.0, "conduction_band_bottom_eV": 1.45}, "HSE06": {"valence_band_top_eV": -0.2, "conduction_band_bottom_eV": 1.65}}, "host_static_permittivity_in_r²SCAN_principal_values": [11.8, 11.8, 11.8], "r²SCAN": {"moments_and_shares": "within VASP's atomic spheres", "nearest_atoms_of_the_replaced_atom_Å": {"As": [2.45, 2.45, 2.46, 2.45]}, "by_charge": {"+2": {"no_atom_moved_in_this_functional": true, "nearest_atoms_Å": {"As": [2.38, 2.38, 2.38, 2.39]}, "guest_off_its_site_Å": 0.01, "largest_move_of_a_host_atom_Å": 0.09, "the_cell's_moment_μB": 0, "highest_filled_orbital": {"eV": -0.25, "percent_on_the_guest": 0}, "lowest_empty_orbital": {"eV": 1.07, "percent_on_the_guest": 22}}, "+1": {"no_atom_moved_in_this_functional": true, "nearest_atoms_Å": {"As": [2.44, 2.44, 2.46, 2.46]}, "guest_off_its_site_Å": 0.02, "largest_move_of_a_host_atom_Å": 0.05, "the_cell's_moment_μB": 1, "moment_on_the_guest_μB": 0.11, "highest_filled_orbital": {"eV": 0.81, "percent_on_the_guest": 20}, "lowest_empty_orbital": {"eV": 1.19, "percent_on_the_guest": 20}}, "0": {"nearest_atoms_Å": {"As": [2.35, 2.36, 2.36], "Al": [3.01]}, "guest_off_its_site_Å": 1.35, "largest_move_of_a_host_atom_Å": 0.17, "the_cell's_moment_μB": 0, "highest_filled_orbital": {"eV": 0.11, "percent_on_the_guest": 2}, "lowest_empty_orbital": {"eV": 1.73, "percent_on_the_guest": 28}}, "-1": {"nearest_atoms_Å": {"As": [2.31, 2.34, 2.62], "Al": [2.78]}, "guest_off_its_site_Å": 1.38, "largest_move_of_a_host_atom_Å": 0.22, "the_cell's_moment_μB": 1, "moment_on_the_guest_μB": 0.18, "highest_filled_orbital": {"eV": 1.1, "percent_on_the_guest": 28}, "lowest_empty_orbital": {"eV": 1.67, "percent_on_the_guest": 24}}}}, "HSE06": {"moments_and_shares": "Hirshfeld's and Voronoi's, in our DFT code", "nearest_atoms_of_the_replaced_atom_Å": {"As": [2.45, 2.45, 2.46, 2.45]}, "by_charge": {"+2": {"nearest_atoms_Å": {"As": [2.37, 2.37, 2.38, 2.38]}, "guest_off_its_site_Å": 0.01, "largest_move_of_a_host_atom_Å": 0.09, "the_cell's_moment_μB": 0, "highest_filled_orbital": {"eV": -0.29, "percent_on_the_guest": 1}, "lowest_empty_orbital": {"eV": 1.53, "percent_on_the_guest": 13}}, "+1": {"no_atom_moved_in_this_functional": true, "nearest_atoms_Å": {"As": [2.44, 2.44, 2.46, 2.46]}, "guest_off_its_site_Å": 0.02, "largest_move_of_a_host_atom_Å": 0.05, "the_cell's_moment_μB": 1, "moment_on_the_guest_μB": 0.11, "highest_filled_orbital": {"eV": 0.92, "percent_on_the_guest": 13}, "lowest_empty_orbital": {"eV": 1.58, "percent_on_the_guest": 12}}, "0": {"nearest_atoms_Å": {"As": [2.34, 2.35, 2.35], "Al": [3.01]}, "guest_off_its_site_Å": 1.34, "largest_move_of_a_host_atom_Å": 0.22, "the_cell's_moment_μB": 0, "highest_filled_orbital": {"eV": 0.0, "percent_on_the_guest": 2}, "lowest_empty_orbital": {"eV": 2.17, "percent_on_the_guest": 18}}}}, "DD-RSH-CAM": {"moments_and_shares": "Hirshfeld's and Voronoi's, in our DFT code", "nearest_atoms_of_the_replaced_atom_Å": {"As": [2.45, 2.45, 2.45, 2.45]}, "by_charge": {"+2": {"nearest_atoms_Å": {"As": [2.36, 2.37, 2.37, 2.37]}, "guest_off_its_site_Å": 0.01, "largest_move_of_a_host_atom_Å": 0.09, "the_cell's_moment_μB": 0, "highest_filled_orbital": {"eV": -0.28, "percent_on_the_guest": 1}, "lowest_empty_orbital": {"eV": 1.59, "percent_on_the_guest": 13}}, "+1": {"no_atom_moved_in_this_functional": true, "nearest_atoms_Å": {"As": [2.43, 2.44, 2.45, 2.46]}, "guest_off_its_site_Å": 0.02, "largest_move_of_a_host_atom_Å": 0.05, "the_cell's_moment_μB": 1, "moment_on_the_guest_μB": 0.11, "highest_filled_orbital": {"eV": 0.9, "percent_on_the_guest": 13}, "lowest_empty_orbital": {"eV": 1.65, "percent_on_the_guest": 12}}, "0": {"nearest_atoms_Å": {"As": [2.34, 2.34, 2.35], "Al": [3.01]}, "guest_off_its_site_Å": 1.35, "largest_move_of_a_host_atom_Å": 0.23, "the_cell's_moment_μB": 0, "highest_filled_orbital": {"eV": 0.01, "percent_on_the_guest": 2}, "lowest_empty_orbital": {"eV": 2.24, "percent_on_the_guest": 17}}, "-1": {"nearest_atoms_Å": {"As": [2.31, 2.33, 2.59], "Al": [2.8]}, "guest_off_its_site_Å": 1.37, "largest_move_of_a_host_atom_Å": 0.28, "the_cell's_moment_μB": 1, "moment_on_the_guest_μB": 0.27, "highest_filled_orbital": {"eV": 1.19, "percent_on_the_guest": 23}, "lowest_empty_orbital": {"eV": 2.12, "percent_on_the_guest": 20}}}}}, "structure": {"host": {"relaxed_in": "r²SCAN", "relaxed_by": "our DFT code", "cell": {"a": 4.014, "c": 5.669}, "sites": [["Ga", "1a", 0, 0, 0], ["Al", "1c", 0.5, 0.5, 0.5], ["As", "2g", 0, 0.5, 0.2507]], "starting_structure": "an ordered model of a disordered alloy, made by putting other elements into a structure from the Materials Project or the Crystallography Open Database and relaxing it with the learned potential PET-OMat"}, "defect_in_r²SCAN": {"supercell_vectors_Å": [[-4.014, -8.028, -5.669], [4.014, -8.028, 5.669], [-8.028, 4.014, 5.669]], "the_16_nearest_atoms_from_the_guest_by_charge_Å": {"+2": [["As", 0.0, 1.94, 1.37], ["As", 0.0, -1.94, 1.37], ["As", 1.95, 0.01, -1.38], ["As", -1.95, 0.01, -1.37], ["Ga", 1.95, -2.05, -2.82], ["Ga", 2.06, 1.94, 2.83], ["Ga", 2.06, -1.95, 2.84], ["Ga", -1.96, -2.05, -2.84], ["Ga", -1.96, 2.06, -2.84], ["Al", -4.01, 0.02, 0.08], ["Ga", -2.06, 1.96, 2.84], ["Ga", -2.06, -1.96, 2.84], ["Ga", 1.97, 2.06, -2.83], ["Al", 4.02, -0.01, 0.04], ["Al", -0.01, -4.03, -0.06], ["Al", 0.03, 4.04, -0.05]], "+1": [["As", -1.98, 0.0, -1.42], ["As", 1.98, -0.01, -1.44], ["As", -0.02, -2.03, 1.38], ["As", -0.02, 2.03, 1.39], ["Ga", 2.02, 1.98, 2.82], ["Ga", 2.02, -1.99, 2.82], ["Al", 4.0, -0.01, 0.02], ["Al", -4.01, 0.01, 0.03], ["Ga", -2.05, -2.0, 2.82], ["Ga", -2.05, 1.99, 2.83], ["Ga", 1.97, -2.05, -2.85], ["Ga", -1.98, 2.04, -2.85], ["Ga", 1.98, 2.04, -2.86], ["Ga", -1.98, -2.04, -2.86], ["Al", 0.0, 4.04, -0.04], ["Al", -0.02, -4.05, -0.04]], "0": [["As", 1.98, 1.08, -0.68], ["As", -1.97, 1.09, -0.69], ["As", 0.0, -0.93, 2.17], ["Al", -0.01, -2.92, 0.72], ["Ga", -2.03, -0.92, -2.12], ["Ga", 2.06, -0.92, -2.15], ["As", 2.01, -2.9, -0.68], ["As", -2.04, -2.9, -0.65], ["As", -0.02, 2.99, 2.06], ["As", 0.02, -0.88, -3.53], ["Al", -3.97, 1.11, 0.8], ["Ga", -2.05, -0.81, 3.6], ["Al", 3.99, 1.13, 0.81], ["Ga", 2.05, -0.83, 3.61], ["Ga", 1.97, 3.17, -2.06], ["Ga", -1.96, 3.18, -2.09]], "-1": [["As", 0.85, -0.06, -2.15], ["As", -1.14, 1.89, 0.8], ["As", -1.26, -2.14, 0.83], ["Al", 2.72, -0.11, -0.54], ["Ga", 0.83, 1.93, 2.29], ["Ga", 0.72, -2.21, 2.25], ["As", 2.82, 1.92, 0.84], ["As", 2.76, -2.15, 0.83], ["As", -3.07, -0.15, -1.87], ["As", 0.78, -0.15, 3.63], ["Ga", 0.75, 1.96, -3.53], ["Al", -1.23, 3.87, -0.64], ["Ga", 0.7, -2.18, -3.46], ["Ga", -3.25, 1.78, 2.22], ["Al", -1.25, -4.14, -0.54], ["As", 0.78, 3.89, -2.03]]}}}, "notes": {"on all the methods": ["Charges from +2 to −4 were calculated, in a supercell of 48 atoms whose images lie 10.6 Å apart. There, at one mean-value k-point, away from Γ, VASP relaxed 79 defect structures with PBEsol, and then, with r²SCAN, the best at each charge that the defect held. A relaxation stops, often at its first step in the second functional, once it is predicted to gain under 4 meV more in the first or 8 meV in the second (16 after its first step), and that gain is counted. One that runs out of steps may have up to 50 meV left. The size correction (after Kumagai and Oba) uses a static permittivity of 11.8. Of the structures in PBEsol, 36 began from random distortions, at charges of +2, +1, 0, −1 and −2. Where PBEsol left other forms near the best there, the lowest few were relaxed in r²SCAN too. Last, ten in PBEsol began from the best structure of a nearby charge, which led to a lower state at a charge of −3 and −4. That stage, with its finds carried to nearby charges, lowered the first supercell's own state by 0.07 eV at −3 and 0.10 eV at −4. Since the first supercell's size can decide between close structures, two more of them, at charges of 0 and −1, were relaxed in r²SCAN in a larger one too. No clearly lower state came of that.", "Only the nearest neighbours are listed, so longer bonds may be left out.", "Every value leaves out spin–orbit coupling, which in r²SCAN narrows the host's gap by 0.10 eV (7%).", "The host was relaxed with its symmetry kept. On a coarser k-mesh that both codes took, VASP's gap with the supercell's PAW files differs from our DFT code's in HSE06 by −0.003 eV (−0.2%), and in DD-RSH-CAM by −0.003 eV (−0.2%).", "DD-RSH-CAM's share of exact exchange comes from the electronic permittivity in r²SCAN, and wasn't made self-consistent. Fitted to the screening in the random-phase approximation on r²SCAN's bands, its inverse range is 1.20 Å⁻¹.", "The search can still miss a lower structure. In 91 settled defects of a random sample, twelve further random starting structures at each charge that they held lowered the least energy at some Fermi level by over 0.1 eV in 11, in r²SCAN's first supercell. The median of those falls was 0.4 eV (17% of the gap), and the largest 1.9 eV. Counting unstable charges too, 27 of 424 states fell by over 0.1 eV. This record's values include no such further random structures.", "At a charge of −3 and −4, the search's last stage replaced its earlier state, for a gain of under 0.5 eV. That earlier state could still be the lower in a larger supercell or a hybrid.", "To scale any error here, 0.1 eV is 5.4% of this crystal's gap in HSE06. The tests and other runs of ours that the methods' notes cite mostly used earlier builds of the programs."], "on r²SCAN": ["Aligned by the mean electrostatic potential, HSE06's valence-band top lies 0.20 eV below r²SCAN's, and its conduction-band bottom 0.19 eV above r²SCAN's, whose gap is 1.45 eV with the supercell's settings. Unless it is said below, a deep level stays put while those edges move, so its depth changes by that edge's shift.", "With r²SCAN, VASP also relaxed the states that are stable or nearly so in a larger supercell, of 96 atoms whose images lie 13.9 Å apart, and corrected them likewise. That changed their energies by 0.00 eV at +2, +0.01 eV at +1, +0.01 eV at 0, +0.05 eV at −1 and +0.08 eV at −2. In that cell they and the perfect crystal were last relaxed with four k-points in place of one, which by itself changed their energies by up to 0.12 eV. The results include those changes, while the structures and the relaxation that follows a capture are the first cell's. Any other charge takes the change of the nearest one that was repeated. Counting from the valence-band top, the first cell alone gave (+2/+1) at 0.74 eV; (+1/0) at 1.12 eV; (0/−1) at 1.73 eV.", "At a charge of +2, it has 4 As at 2.38 Å, where Al had 4 As at 2.45 Å. At a charge of +1, with one unpaired electron and 81% of the atoms' spin on one P and four As, it has 4 As at 2.45 Å, where Al had 4 As at 2.45 Å. At a charge of 0, it has 3 As at 2.36 Å, where Al had 4 As at 2.45 Å (of which 1 As is now 3.63 Å away), and lies 1.4 Å off the site. At a charge of −1, with one unpaired electron and 63% of the atoms' spin on one P and one As, it has 3 As at 2.31 to 2.62 Å and 1 Al at 2.78 Å, where Al had 4 As at 2.45 Å (of which 1 As is now 3.60 Å away), and lies 1.4 Å off the site.", "These energies put the crystal 4 meV per atom above its competing phases of other formulas, which is within the functional's error, so it is taken as level with them, which narrows the chemical potentials' range or fixes them.", "At a charge of +2 the defect can capture an electron from the conduction-band bottom, which frees 1.09 eV. The atoms then move, by 1.9 amu^½ Å in mass-weighted distance, and give 0.22 eV to phonons, so the emission peaks at 0.87 eV. Of that relaxation, 0.03 eV is the correction for the cell's size, mostly for the ions' polarisation beyond it. The motion and its forces are only those within the cell. By the forces that set off that motion, the phonons' mean energy is 26 meV, and so the Huang–Rhys factor is 8.6. That makes the band 0.18 eV wide at half its height in the cold, and 0.26 eV at 300 K. The two states' parabolas cross 0.87 eV up, which is the classical barrier to capture without light. Any error in HSE06's gap passes into these energies. Stiff modes rule the phonons' mean energy, so the Huang–Rhys factor is a lower bound. In our tests of an earlier version of this method in GaN, emission peaks were 0.15 to 0.9 eV too low, or 4 to 26% of its gap.", "With the Fermi level at the valence-band top, the formation energy is 11.08 eV at a charge of −4. By these runs that charge is never stable, and in a larger cell the defect may not keep it.", "At a charge of −2 and −3, where it isn't stable, the last carriers may be the band's own, which only so small a cell holds near the defect. The level (0/−1) lies inside r²SCAN's own conduction band, and would leave the gap if it moved with that edge to HSE06's. The level (0/−1) lies so near the conduction-band bottom that the charge −1 may not be stable.", "The chemical potentials rest on energies at 0 K in r²SCAN, by our DFT code, of the elements, the host and any competing phases, each relaxed within its symmetry and searched for lower magnetic states in small cells. Those phases were picked from lists of known and predicted crystals by earlier calculations and learned potentials' estimates, so one may have been missed. Unmeasured cells that seem to be only the host with a little of the guest weren't counted."], "on HSE06": ["Our DFT code then relaxed the perfect cell and eight of the defect's structures in HSE06, on the same lattice. The perfect cell's atoms hardly moved. The valence-band top and the gap of 1.85 eV are HSE06's by our DFT code for the crystal's own cell, whose atoms were relaxed likewise, but on a k-mesh and with its symmetry kept. That hardly changed the gap.", "At each structure's end our DFT code searched for a lower electronic state, with the net spin free. The atoms were held in that search, so it can miss a state that is lower only once they have moved. For the states that count it found none more than 0.03 eV lower.", "With r²SCAN, VASP also relaxed the states that are stable or nearly so in a larger supercell, of 96 atoms whose images lie 13.9 Å apart, and corrected them likewise. That changed their energies by 0.00 eV at +2, +0.01 eV at +1, +0.01 eV at 0, +0.05 eV at −1 and +0.08 eV at −2. In that cell they and the perfect crystal were last relaxed with four k-points in place of one, which by itself changed their energies by up to 0.12 eV. HSE06 wasn't run in that cell, and its energies at those charges are given the same changes. Any other charge takes the change of the nearest one that was repeated.", "As the Fermi level rises through the gap, the defect's charge goes from +2 to +1, then 0. (+2/+1) lies 0.86 eV above the valence-band top and 0.99 eV below the conduction-band bottom. (+1/0) lies 1.08 eV above the valence-band top and 0.77 eV below the conduction-band bottom. No negative state was found to be stable in the gap (though the crossing (0/−1) lies only 0.01 eV inside the conduction band).", "Counting from the valence-band top, the study from r²SCAN's energies, in the same gap, has (+2/+1) at 0.75 eV; (+1/0) at 1.12 eV; (0/−1) at 1.77 eV.", "At a charge of +2, it has 4 As at 2.37 Å, where Al had 4 As at 2.45 Å. At a charge of +1, with one unpaired electron and 64% of the atoms' spin on four As and one P, it has 4 As at 2.45 Å, where Al had 4 As at 2.45 Å. At a charge of 0, it has 3 As at 2.35 Å, where Al had 4 As at 2.45 Å (of which 1 As is now 3.57 Å away), and lies 1.3 Å off the site.", "At a charge of −2 it can rearrange, but the best such structure that was found misses being stable by 0.17 eV where it comes nearest: it has 2 As at 2.26 to 2.30 Å and 1 Al at 2.53 Å, where Al had 4 As at 2.45 Å (of which 2 As are now 2.86 to 3.70 Å away), and lies 1.6 Å off the site.", "The defect's own relaxation in HSE06 gained 0.00 eV at +2, 0.00 eV at +1, 0.02 eV at 0, 0.01 eV at −1, 0.01 eV at −2, 0.01 eV at −3 and 0.01 eV at −4.", "At a charge of +2 the defect can capture an electron from the conduction-band bottom, which frees 0.99 eV. The atoms then move, by 1.8 amu^½ Å in mass-weighted distance, and give 0.20 eV to phonons, so the emission peaks at 0.79 eV. Of that relaxation, 0.03 eV is the correction for the cell's size, mostly for the ions' polarisation beyond it. The motion and its forces are only those within the cell. By the forces that set off that motion, the phonons' mean energy is 28 meV, and so the Huang–Rhys factor is 7.3. That makes the band 0.18 eV wide at half its height in the cold, and 0.25 eV at 300 K. The two states' parabolas cross 0.76 eV up, which is the classical barrier to capture without light. Any error in HSE06's gap passes into these energies. Stiff modes rule the phonons' mean energy, so the Huang–Rhys factor is a lower bound. This hybrid's light, as it's calculated here, wasn't checked against measurement.", "The charge +1 is stable by only 0.11 eV, which is within this method's error, so it may not be stable at all."], "on DD-RSH-CAM": ["Our DFT code then relaxed the perfect cell and eight of the defect's structures in DD-RSH-CAM, on the same lattice. The perfect cell's atoms moved by up to 0.01 Å, which gained 0.01 eV, and the defect's structures were given the same moves beforehand. The valence-band top and the gap of 2.01 eV are DD-RSH-CAM's by our DFT code for the crystal's own cell, whose atoms were relaxed likewise, but on a k-mesh and with its symmetry kept. That narrowed the gap by 0.01 eV. DD-RSH-CAM's share of exact exchange falls from 100% at short range to 10% at long range, which is the inverse of the crystal's electronic permittivity, and is half way between at 0.4 Å.", "At each structure's end our DFT code searched for a lower electronic state, with the net spin free. The atoms were held in that search, so it can miss a state that is lower only once they have moved. For the states that count it found none more than 0.03 eV lower.", "With r²SCAN, VASP also relaxed the states that are stable or nearly so in a larger supercell, of 96 atoms whose images lie 13.9 Å apart, and corrected them likewise. That changed their energies by 0.00 eV at +2, +0.01 eV at +1, +0.01 eV at 0, +0.05 eV at −1 and +0.08 eV at −2. In that cell they and the perfect crystal were last relaxed with four k-points in place of one, which by itself changed their energies by up to 0.12 eV. DD-RSH-CAM wasn't run in that cell, and its energies at those charges are given the same changes. Any other charge takes the change of the nearest one that was repeated.", "As the Fermi level rises through the gap, the defect's charge goes from +2 to +1, then 0, then −1. (+2/+1) lies 0.88 eV above the valence-band top and 1.13 eV below the conduction-band bottom. (+1/0) lies 1.14 eV above the valence-band top and 0.87 eV below the conduction-band bottom. (0/−1) lies 1.90 eV above the valence-band top and 0.11 eV below the conduction-band bottom.", "Counting from the valence-band top, the study from r²SCAN's energies, in HSE06's gap of 1.8 eV, has (+2/+1) at 0.75 eV; (+1/0) at 1.12 eV; (0/−1) at 1.77 eV. That puts (+2/+1) 1.09 eV, (+1/0) 0.73 eV and (0/−1) 0.08 eV below HSE06's conduction-band bottom.", "At a charge of +2, it has 4 As at 2.37 Å, where Al had 4 As at 2.45 Å. At a charge of +1, with one unpaired electron and 64% of the atoms' spin on four As and one P, it has 4 As at 2.44 Å, where Al had 4 As at 2.45 Å. At a charge of 0, it has 3 As at 2.34 Å, where Al had 4 As at 2.45 Å (of which 1 As is now 3.57 Å away), and lies 1.4 Å off the site. At a charge of −1, with one unpaired electron and 47% of the atoms' spin on one P and one As, it has 3 As at 2.31 to 2.59 Å and 1 Al at 2.80 Å, where Al had 4 As at 2.45 Å (of which 1 As is now 3.53 Å away), and lies 1.4 Å off the site.", "The defect's own relaxation in DD-RSH-CAM gained 0.00 eV at +2, 0.00 eV at +1, 0.03 eV at 0, 0.02 eV at −1, 0.02 eV at −2, 0.02 eV at −3 and 0.02 eV at −4.", "At a charge of +2 the defect can capture an electron from the conduction-band bottom, which frees 1.13 eV. The atoms then move, by 1.9 amu^½ Å in mass-weighted distance, and give 0.20 eV to phonons, so the emission peaks at 0.94 eV. Of that relaxation, 0.03 eV is the correction for the cell's size, mostly for the ions' polarisation beyond it. The motion and its forces are only those within the cell. By the forces that set off that motion, the phonons' mean energy is 28 meV, and so the Huang–Rhys factor is 7.0. That makes the band 0.18 eV wide at half its height in the cold, and 0.25 eV at 300 K. The two states' parabolas cross 1.1 eV up, which is the classical barrier to capture without light. Any error in DD-RSH-CAM's gap passes into these energies. Stiff modes rule the phonons' mean energy, so the Huang–Rhys factor is a lower bound. This hybrid's light, as it's calculated here, wasn't checked against measurement.", "The level (0/−1) lies so near the conduction-band bottom that the charge −1 may not be stable."]}, "run_times": ["HSE06 single point, with a search for lower states, in our DFT code, 2 runs (48 atoms): 100 to 250 s each on 8 vCPUs (AMD EPYC, Intel Xeon).", "HSE06 relaxation, with a search for lower states, in our DFT code, 9 runs (48 atoms): 65 to 1,461 s each on 8 vCPUs (AMD EPYC, Intel Xeon).", "HSE06 band edges of the host in our DFT code (4 atoms): 5 s on 16 vCPUs (AMD EPYC).", "HSE06 relaxation of the host's own cell in our DFT code (4 atoms): 9 s on 8 vCPUs (AMD EPYC).", "HSE06 band edges of the host in our DFT code (4 atoms): 15 s on 8 vCPUs (Intel Xeon).", "DD-RSH-CAM single point, with a search for lower states, in our DFT code, 2 runs (48 atoms): 182 to 183 s each on 8 vCPUs (AMD EPYC).", "DD-RSH-CAM relaxation, with a search for lower states, in our DFT code, 9 runs (48 atoms): 120 to 2,290 s each on 8 vCPUs (AMD EPYC, Intel Xeon).", "DD-RSH-CAM band edges of the host in our DFT code (4 atoms): 6 s on 16 vCPUs (AMD EPYC).", "DD-RSH-CAM relaxation of the host's own cell in our DFT code (4 atoms): 11 s on 8 vCPUs (AMD EPYC).", "DD-RSH-CAM band edges of the host in our DFT code (4 atoms): 22 s on 8 vCPUs (Intel Xeon).", "HSE06 single point of a reference in our DFT code, 2 runs (1 to 4 atoms): 9 to 11 s each on 8 vCPUs (AMD EPYC).", "r²SCAN single point, with a search for lower states, in our DFT code, 5 runs (48 atoms): 27 to 227 s each on 8 vCPUs (AMD EPYC, Intel Xeon).", "r²SCAN single point of a reference in our DFT code, 2 runs (1 to 4 atoms): 2 to 3 s each on 8 vCPUs (AMD EPYC).", "G₀W₀ of the host in our DFT code (4 atoms): 7 s on 16 vCPUs (AMD EPYC).", "G₀W₀ of a doped supercell in our DFT code, 2 runs (48 atoms): 32 to 41 s each on 16 vCPUs (AMD EPYC)."]}